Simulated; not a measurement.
{"formula": "LiCaNpN3", "space_group": "P2_1/m", "property": "relaxed structure and formation energy", "method": {"name": "r²SCAN", "program": "dft", "known_error": "On compounds of Pa to Cm in our tests, with or without rVV10, it missed over 50 measured formation enthalpies by 0.07 to 0.08 eV per atom and 147 volumes by 2.2% on average."}, "notes": ["A learned potential took the relaxation's first steps, and DFT finished it. No distortion of lower symmetry was looked for, except any that an order of spins or orbitals brings, so the crystal may be unstable against one.", "The values with spin–orbit coupling rest on a further run, with no atom moved and the spins started along c. All the others leave it out. With Pa to Cm we haven't tested the coupling's effect on the formation energy against measurement, and it can differ much between functionals and between programs.", "The hull is built from a list of measured and predicted phases of these elements, in the same method. Most of those were relaxed by a learned potential and then loosely by DFT, which in a few left the potential's cell as it was.", "In our tests the cohesive energies of Th to Cm missed by up to 1 eV per atom.", "A label such as N1 counts that element's sites, in the structure's order.", "The formation energy is relative to bcc Li, fcc Ca, α-Np and N₂ molecules.", "Our list of phases has no other structure of this formula, so none was compared.", "A partly filled 5f shell has several states in r²SCAN, and a calculation can end in one that is up to 0.1 eV per atom above the lowest, with another gap and another ranking of the magnetic orders.", "The moments on neptunium are the spins alone, without the orbital moment, which opposes the spin and is usually as large or larger. The real moments on neptunium, and their order, may be quite different, or they may vanish.", "Neptunium has no stable isotope, so this crystal is radioactive.", "With spin–orbit coupling a gap in r²SCAN is usually too narrow, so it needn't be nearer the real one than the gap without.", "r²SCAN can choose the wrong magnetic order, or give one to a crystal that really has none."], "values": {"formation_energy_eV_per_atom": -1.184, "energy_above_hull_meV_per_atom": 82, "cohesive_energy_eV_per_atom": 4.91, "band_gap_eV": 1.24, "gap_is_direct": false, "least_direct_gap_eV": 1.28, "density_g_per_cm3": 6.33, "volume_Å3_per_atom": 14.27, "magnetic_order": "antiferromagnetic", "kind_of_order_is_decided_in_this_method": true, "net_moment_μB_per_formula_unit": 0.0, "formation_energy_with_spin_orbit_eV_per_atom": -1.221, "band_gap_with_spin_orbit_eV": 0.91, "dimensions_of_bonding": 3, "is_polar": false, "nearest_neighbours_Å": {"Np–N": 1.98, "Li–N": 2.0, "Ca–N": 2.36}, "neighbours": {"Li": "4 N (1 at 2.00, 1 at 2.05 and 2 at 2.27 Å) [LiN₄, with angles of 88, 103, 107 and 154°]", "Ca": "6 N at 2.36 to 2.70 Å [CaN₆ octahedron, uneven bonds, angles 74 to 113°]", "Np": "6 N at 1.98 to 2.40 Å, 2 Li at 2.95 Å, 4 Np (2 at 3.45 and 2 at 3.55 Å) and 4 Ca at 3.47 Å [NpN₆ octahedron, uneven bonds, angles 76 to 112°]", "N1": "3 Np (1 at 2.19 and 2 at 2.40 Å) and 3 Ca (1 at 2.67 and 2 at 2.70 Å)", "N2": "1 Li at 2.00 Å, 2 Np at 2.13 Å and 1 Ca at 2.36 Å", "N3": "1 Np at 1.98 Å, 3 Li (1 at 2.05 and 2 at 2.27 Å) and 2 Ca at 2.44 Å"}, "shortest_distances_of_other_pairs_Å": {"Li–Li": 2.57, "Li–Ca": 3.07, "Ca–Ca": 3.55}, "lowest_mixture_of_other_formulas": [{"formula": "Ca3NpN4", "space_group": "P2/c", "share_of_atoms": 0.444, "formation_energy_eV_per_atom": -1.419, "structure_is_from": "Alexandria"}, {"formula": "Li3NpN3", "space_group": "Pm-3m", "share_of_atoms": 0.389, "formation_energy_eV_per_atom": -1.077, "structure_is_by_analogy": true}, {"formula": "Np16N25", "space_group": "R3", "share_of_atoms": 0.142, "formation_energy_eV_per_atom": -1.52, "structure_is_by_analogy": true}, {"formula": "N2", "space_group": "Pa-3", "share_of_atoms": 0.024, "formation_energy_eV_per_atom": -0.016, "structure_is_from": "the Materials Project"}], "energy_above_that_mixture_meV_per_atom": 82}, "structure": {"cell": {"a": 5.962, "b": 3.547, "c": 8.318, "beta": 103.31}, "sites": [["Li", "2e", 0.157, 0.25, 0.0483], ["Ca", "2e", 0.866, 0.25, 0.3088], ["Np", "2e", 0.6287, 0.25, 0.675], ["N", "2e", 0.2932, 0.25, 0.499], ["N", "2e", 0.4615, 0.25, 0.2118], ["N", "2e", 0.9469, 0.25, 0.8149]], "relaxed_in": "r²SCAN", "before_relaxation": {"source": "a calculated one from the Alexandria database", "space_group": "P2_1/m", "cell": {"a": 6.003, "b": 3.547, "c": 8.358, "beta": 102.91}, "sites": [["Li", "2e", 0.1566, 0.25, 0.0496], ["Ca", "2e", 0.868, 0.25, 0.3097], ["Np", "2e", 0.6277, 0.25, 0.6734], ["N", "2e", 0.2918, 0.25, 0.4967], ["N", "2e", 0.4625, 0.25, 0.214], ["N", "2e", 0.9454, 0.25, 0.8152]]}}, "notes_on_the_results": {"notes": ["Through its 4 N, Li shares edges with 2 Li, 1 Ca and 2 Np, and corners with 2 Li (Li–N–Li 103°), 5 Ca and 1 Np. Through its 6 N, Ca shares edges with 1 Li, 4 Ca and 5 Np, and corners with 5 Li and 3 Np. Through its 6 N, Np shares edges with 2 Li, 5 Ca and 4 Np, and corners with 1 Li and 3 Ca.", "Its gap is called direct or indirect in the zone of the magnetic cell, which is twice as large as the crystal's primitive cell and folds its bands. r²SCAN puts the filled 5f levels of neptunium too high and the empty ones too low, so the real gap may be much wider than r²SCAN's."]}, "run_times": {"relaxation_and_ground_state": ["The learned potential PET-OMat, first guess at the structure, which DFT may not use (12 atoms): 10 s on 4 vCPUs (AMD EPYC).", "r²SCAN single point, 7 runs (12 atoms): from 21 s (120 k-points, light settings) to 64 s (128 k-points, spin-polarised, light settings) on 4 vCPUs (Intel Xeon), summing to 5.7 min.", "r²SCAN single point, 22 runs (spin-polarised): from 7 s to 93 s (both of those: 24 atoms, 60 k-points, light settings) on 16 vCPUs, summing to 11 min.", "r²SCAN relaxation (12 atoms, 120 k-points, spin-polarised, 13 steps): 92 s on 16 vCPUs (Intel Xeon).", "r²SCAN single point with band energies, 4 runs (24 atoms, spin-polarised): from 12 s (24 k-points, bands at 15 k-points) to 67 s (120 k-points, bands at 122 k-points) on 16 vCPUs, summing to 2.3 min.", "r²SCAN+SOC single point with band energies, 2 runs (24 atoms, 24 k-points): 4.1 min (bands at 15 k-points) and 2.4 h (with a search for the band edges over many further k-points) on 16 vCPUs (Intel Xeon).", "Together these used 45 vCPU-hours."]}}